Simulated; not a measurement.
{"material": "amorphous SiO₂/largely crystalline HfO₂ with an oxide layer of 75% Pr and 25% Zr", "family": "dipole layers between amorphous silica and largely crystalline hafnia", "design": {"dopant": "Zr", "codopant": "Pr", "share": 75}, "added_cations_1e14_per_cm2": {"Pr": 5.44, "Zr": 1.81}, "method": "Learned potentials made this structure. NEP89 quenched the two films, and PET-MAD relaxed them, and then, with every mass set to 25 u, melted the middle of the stack at 5000 K, held it at 3200 K for 4.5 ps, cooled it to 1400 K in 9 ps and then to 100 K, and relaxed it. r²SCAN in our DFT code at 500 eV (PAW, Γ point, dipole correction) then relaxed it for up to 12 steps, towards 0.12 eV/Å. Atoms tagged 0 stayed where the potentials put them, and those tagged 2 moved as one body. The undoped stacks' and crystalline oxides' values were calculated beforehand in our DFT code, with the same PAW files. A threshold shift is the vacuum step of a blank, which is the same stack with a layer of HfO₂, less this stack's. The learned potential is poor for open 4f shells, so it melted La in place of Pr, and only the DFT relaxation tells the two apart. There Pr is trivalent, with its 4f electrons held in the core, so their levels are left out of the gap.", "check_against_measurements": "This method missed its check: for six elements, differences between mean shifts were 0.32 V off, where 0.25 was allowed and predicting no change gives 0.44. That supports a large change's direction, and not its size. The other quantities are unchecked. No measured shift was compared for Pr. No measured shift was compared for Zr.", "limits": "There is no silicon channel, gate metal or fixed charge, and the layer was put at the interface by hand. The potentials have no explicit long-range electrostatics. PET-MAD's energies favour large dipoles more than r²SCAN's do, so it probably exaggerates differences between layers. The slab's free faces can set its gap. The melt's height is fixed by an assumed volume for each oxide, which the added thickness mostly repeats.", "note": "This is one small glass. Its step scatters from glass to glass by 0.6 to 1.2 V, depending on the layer, so only the mean of many is a prediction. A state's shares are as our DFT code divides it among the atoms, and another division would give other shares.", "caution": "Some of these results are doubtful; see the notes after them.", "zero_of_the_shifts": "The blank only adds HfO₂ to HfO₂, which should shift nothing, yet its vacuum step lies 0.26 ± 0.05 V from that of the stack with no layer, for an unknown cause. So the zero of these shifts is unsure by about that much, and those from the blank were mostly more negative than the measured ones.", "threshold_shift_of_all_cells_V": {"mean": -0.411, "standard_error": 0.062, "cells": 128, "mean_from_the_stack_with_no_layer": -0.146}, "r2SCAN": {"vacuum_step_hafnia_less_silica_eV": -1.234, "slab_gap_eV": 4.235, "highest_filled_state_shares": {"Si": 0.02, "O": 0.94, "Hf": 0.02, "Pr": 0.01, "Zr": 0.0}, "lowest_empty_state_shares": {"Si": 0.0, "O": 0.49, "Hf": 0.46, "Pr": 0.05, "Zr": 0.0}, "threshold_shift_V": -0.171, "largest_force_left_eV_per_angstrom": 0.138, "dopants": {"Pr": {"effective_coordination_number": 5.08, "oxygen_bond_angstrom": 2.391, "share_of_its_oxygens_on_Si": 0.5, "share_of_its_oxygens_on_Hf": 0.54}, "Zr": {"effective_coordination_number": 4.29, "oxygen_bond_angstrom": 2.023, "share_of_its_oxygens_on_Si": 0.4, "share_of_its_oxygens_on_Hf": 0.4}}, "Si_O_Si_bridges": 41, "oxygens_on_one_Si": 15, "O_O_bonds": 0}, "structure_from_the_learned_potentials": {"cell_angstrom": [10.5, 10.5, 29.0], "elements": "Si O Si O O Si Si O Si O O O O Si O Si O O O O Si O Si O O Si Si Si O O O O Si O O Si O O O Si O O O Si O Si O O O O O O O Si Si O O O O O O O Si Si Si O Si O O Si O O O Hf O O O Hf Hf O Hf O O O O O O O O O O Hf O O O Hf O O O Hf O O O O O Hf O O O Hf O Hf O Hf Hf O Hf O O O O O Hf Hf O Hf Hf O O O Hf O Hf Hf O O Hf O O O Hf O Hf Hf O O O O Pr Pr Pr Zr O O Pr O Zr O O Pr O O O Pr O", "tags": "000011000110111111111010000111101010110101001101010011001110000000001100122111212212122122211111112122112221221221221211122211112212211221222111111111111111111111111", "positions_angstrom": [[4.75, 7.036, 8.455], [2.42, 5.132, 5.709], [0.911, 1.338, 5.974], [9.968, 1.146, 5.205], [8.328, 0.672, 11.739], [7.208, 5.55, 9.074], [4.015, 5.354, 6.086], [6.361, 6.863, 8.665], [9.177, 10.267, 5.638], [10.018, 7.838, 9.454], [5.777, 0.646, 11.791], [8.077, 5.046, 7.807], [2.008, 3.567, 12.873], [4.3, 0.962, 10.832], [6.142, 4.527, 9.663], [9.151, 7.215, 10.692], [3.489, 4.532, 9.867], [8.899, 10.285, 14.409], [4.535, 0.728, 9.208], [1.989, 8.787, 9.435], [2.03, 4.692, 9.212], [4.184, 5.686, 7.695], [3.152, 8.518, 10.576], [8.884, 2.545, 7.919], [4.571, 6.675, 5.298], [6.017, 2.934, 6.061], [1.333, 4.062, 6.302], [7.011, 1.616, 11.164], [2.515, 7.722, 11.856], [9.214, 1.109, 16.692], [3.77, 9.871, 11.164], [9.097, 10.41, 7.278], [1.784, 5.797, 16.868], [2.568, 8.235, 5.317], [0.162, 2.057, 11.797], [8.727, 3.839, 6.946], [10.216, 6.547, 11.77], [7.057, 1.29, 9.55], [7.56, 3.459, 5.857], [9.911, 0.688, 15.232], [10.188, 4.301, 6.309], [5.007, 2.567, 10.799], [1.618, 2.688, 5.468], [0.97, 7.788, 8.67], [1.52, 6.232, 8.945], [9.899, 0.672, 11.29], [4.386, 8.223, 7.394], [0.209, 9.967, 11.958], [6.209, 0.022, 7.313], [9.905, 0.703, 9.68], [0.701, 8.116, 7.135], [10.209, 9.089, 5.117], [1.143, 3.856, 10.34], [1.639, 2.796, 11.507], [6.171, 10.5, 5.683], [0.667, 1.459, 7.573], [8.298, 5.887, 10.254], [2.764, 1.626, 11.297], [4.186, 7.466, 9.891], [5.818, 1.536, 5.222], [7.659, 10.104, 5.107], [1.819, 3.884, 7.824], [4.148, 8.184, 5.772], [5.887, 1.155, 8.423], [1.2, 8.951, 5.831], [4.926, 4.071, 5.669], [9.696, 1.158, 8.164], [5.078, 9.391, 5.182], [8.289, 8.258, 11.534], [4.89, 4.174, 10.64], [1.77, 10.483, 5.843], [5.759, 2.565, 7.632], [9.742, 7.582, 19.598], [4.289, 2.496, 23.468], [0.289, 9.5, 21.88], [1.655, 7.787, 20.26], [0.966, 2.397, 17.982], [5.242, 9.393, 19.652], [6.955, 7.746, 22.366], [1.488, 9.939, 18.155], [4.292, 5.995, 23.467], [3.146, 0.747, 23.89], [9.155, 9.914, 18.961], [5.588, 7.744, 23.838], [2.384, 5.396, 18.336], [0.291, 5.998, 21.88], [5.54, 9.499, 21.882], [7.533, 3.044, 11.688], [0.336, 4.246, 23.835], [8.065, 2.496, 22.077], [8.068, 5.996, 22.075], [5.423, 2.272, 19.822], [6.892, 7.993, 20.149], [5.933, 1.644, 15.31], [8.27, 3.914, 16.637], [7.763, 4.482, 18.485], [8.774, 2.517, 19.067], [6.813, 0.678, 20.155], [8.396, 4.246, 23.888], [0.474, 9.377, 19.737], [5.537, 2.497, 21.881], [3.148, 7.747, 23.889], [5.816, 4.634, 17.756], [1.248, 0.907, 20.196], [0.286, 2.495, 21.877], [9.541, 2.495, 23.464], [3.145, 4.247, 23.893], [6.914, 7.706, 14.806], [5.587, 4.245, 23.837], [9.544, 9.495, 23.468], [3.577, 3.534, 15.139], [9.54, 5.995, 23.465], [0.339, 0.747, 23.837], [8.084, 8.112, 18.663], [1.704, 4.246, 22.364], [2.818, 9.497, 22.078], [2.789, 1.058, 18.558], [5.54, 5.996, 21.88], [4.34, 7.716, 19.507], [8.694, 5.348, 14.206], [1.44, 4.28, 20.329], [8.398, 0.748, 23.892], [4.291, 9.496, 23.467], [6.954, 0.746, 22.366], [6.618, 4.069, 20.172], [0.723, 6.115, 19.493], [7.929, 0.864, 18.307], [4.147, 0.622, 20.073], [2.815, 2.497, 22.079], [2.818, 5.995, 22.078], [5.158, 0.143, 16.4], [5.588, 0.748, 23.839], [1.704, 0.746, 22.363], [10.145, 3.192, 16.576], [6.714, 9.606, 17.823], [8.066, 9.497, 22.084], [1.706, 7.746, 22.364], [6.174, 1.885, 17.9], [8.397, 7.744, 23.892], [0.338, 7.748, 23.836], [6.954, 4.246, 22.364], [9.802, 4.719, 18.961], [7.386, 5.954, 15.479], [0.195, 2.813, 19.779], [4.893, 4.954, 12.028], [3.645, 1.537, 16.706], [0.946, 0.136, 15.331], [7.844, 6.424, 17.59], [4.39, 5.558, 19.581], [2.181, 8.737, 16.22], [9.242, 4.273, 12.42], [5.246, 3.296, 16.235], [3.752, 2.918, 19.068], [4.074, 9.899, 17.949], [7.212, 9.36, 13.212], [0.782, 6.966, 17.475], [0.714, 8.139, 12.599], [0.909, 4.633, 16.147], [4.013, 9.913, 15.019], [3.629, 5.366, 13.793], [10.286, 2.286, 14.786], [1.018, 7.857, 14.4], [5.812, 4.863, 15.016], [2.625, 1.611, 14.444], [2.932, 6.42, 15.926]]}, "structure_after_r2SCAN": {"cell_angstrom": [10.5, 10.5, 29.0], "elements": "Si O Si O O Si Si O Si O O O O Si O Si O O O O Si O Si O O Si Si Si O O O O Si O O Si O O O Si O O O Si O Si O O O O O O O Si Si O O O O O O O Si Si Si O Si O O Si O O O Hf O O O Hf Hf O Hf O O O O O O O O O O Hf O O O Hf O O O Hf O O O O O Hf O O O Hf O Hf O Hf Hf O Hf O O O O O Hf Hf O Hf Hf O O O Hf O Hf Hf O O Hf O O O Hf O Hf Hf O O O O Pr Pr Pr Zr O O Pr O Zr O O Pr O O O Pr O", "tags": "000011000110111111111010000111101010110101001101010011001110000000001100122111212212122122211111112122112221221221221211122211112212211221222111111111111111111111111", "positions_angstrom": [[4.75, 7.036, 8.455], [2.42, 5.132, 5.709], [0.911, 1.338, 5.974], [9.968, 1.146, 5.205], [8.32, 0.63, 11.656], [7.162, 5.514, 9.06], [4.015, 5.354, 6.086], [6.361, 6.863, 8.665], [9.177, 10.267, 5.638], [10.007, 7.697, 9.412], [5.79, 0.594, 11.735], [8.077, 5.046, 7.807], [1.769, 3.723, 12.736], [4.267, 0.985, 10.843], [6.081, 4.495, 9.624], [9.255, 6.988, 10.67], [3.448, 4.472, 9.872], [8.394, 10.494, 14.372], [4.523, 0.779, 9.218], [1.922, 8.808, 9.48], [2.019, 4.708, 9.185], [4.184, 5.686, 7.695], [3.088, 8.522, 10.62], [8.884, 2.545, 7.919], [4.571, 6.675, 5.298], [6.017, 2.934, 6.061], [1.333, 4.062, 6.302], [7.006, 1.631, 11.15], [2.42, 7.735, 11.897], [8.627, 1.418, 16.563], [3.708, 9.901, 11.161], [9.097, 10.41, 7.278], [1.271, 5.976, 16.568], [2.568, 8.235, 5.317], [0.106, 2.101, 11.758], [8.727, 3.839, 6.946], [10.328, 6.24, 11.657], [7.06, 1.311, 9.534], [7.56, 3.459, 5.857], [9.372, 0.972, 15.14], [10.188, 4.301, 6.309], [5.011, 2.575, 10.898], [1.618, 2.688, 5.468], [0.97, 7.788, 8.67], [1.586, 6.257, 8.905], [9.894, 0.691, 11.26], [4.386, 8.223, 7.394], [0.284, 10.084, 11.981], [6.209, 0.022, 7.313], [9.932, 0.675, 9.659], [0.701, 8.116, 7.135], [10.209, 9.089, 5.117], [1.051, 3.857, 10.211], [1.558, 2.856, 11.392], [6.171, 10.5, 5.683], [0.667, 1.459, 7.573], [8.179, 5.861, 10.286], [2.721, 1.709, 11.286], [4.152, 7.501, 9.888], [5.818, 1.536, 5.222], [7.659, 10.104, 5.107], [1.819, 3.884, 7.824], [4.148, 8.184, 5.772], [5.887, 1.155, 8.423], [1.2, 8.951, 5.831], [4.926, 4.071, 5.669], [9.696, 1.158, 8.164], [5.078, 9.391, 5.182], [8.742, 8.159, 11.67], [4.858, 4.18, 10.66], [1.77, 10.483, 5.843], [5.759, 2.565, 7.632], [9.066, 7.719, 19.218], [3.548, 2.656, 23.24], [-0.452, 9.66, 21.651], [0.919, 7.923, 20.026], [0.316, 2.57, 17.743], [4.526, 9.543, 19.422], [6.214, 7.906, 22.137], [0.815, 10.087, 17.966], [3.551, 6.155, 23.238], [2.405, 0.907, 23.661], [8.454, 10.099, 18.768], [4.847, 7.905, 23.609], [1.793, 5.565, 18.073], [-0.45, 6.158, 21.651], [4.798, 9.659, 21.653], [7.559, 3.022, 11.706], [-0.405, 4.406, 23.606], [7.324, 2.656, 21.848], [7.326, 6.157, 21.846], [4.72, 2.432, 19.602], [6.207, 8.153, 19.891], [5.262, 1.806, 15.074], [7.456, 3.984, 16.492], [7.073, 4.675, 18.299], [8.083, 2.712, 18.991], [6.108, 0.838, 19.935], [7.654, 4.406, 23.659], [-0.236, 9.528, 19.51], [4.796, 2.658, 21.652], [2.406, 7.907, 23.66], [5.13, 4.852, 17.619], [0.541, 1.077, 19.972], [-0.455, 2.655, 21.648], [8.8, 2.655, 23.236], [2.404, 4.407, 23.664], [6.551, 7.803, 14.528], [4.846, 4.405, 23.608], [8.802, 9.655, 23.239], [3.068, 3.786, 15.05], [8.799, 6.155, 23.236], [-0.402, 0.907, 23.608], [7.375, 8.324, 18.393], [0.963, 4.407, 22.135], [2.076, 9.657, 21.849], [2.097, 1.238, 18.322], [4.798, 6.156, 21.652], [3.609, 7.9, 19.349], [8.426, 5.346, 14.307], [0.68, 4.478, 20.083], [7.656, 0.908, 23.663], [3.55, 9.657, 23.238], [6.213, 0.906, 22.138], [5.905, 4.248, 19.973], [0.073, 6.282, 19.132], [7.278, 1.089, 18.117], [3.442, 0.781, 19.826], [2.073, 2.657, 21.85], [2.077, 6.155, 21.849], [4.533, 0.328, 16.196], [4.846, 0.908, 23.61], [0.963, 0.906, 22.134], [9.492, 3.549, 16.443], [6.072, 9.823, 17.549], [7.325, 9.657, 21.855], [0.965, 7.906, 22.135], [5.52, 2.085, 17.696], [7.656, 7.904, 23.663], [-0.403, 7.908, 23.607], [6.212, 4.406, 22.135], [9.235, 4.812, 18.378], [6.952, 6.079, 15.294], [-0.462, 2.943, 19.545], [4.823, 5.052, 11.98], [3.034, 1.733, 16.557], [0.406, 0.438, 15.26], [7.199, 6.588, 17.373], [3.741, 5.69, 19.372], [1.582, 8.951, 16.053], [9.278, 4.161, 12.637], [4.747, 3.504, 16.023], [3.035, 3.104, 18.942], [3.403, 10.037, 17.697], [7.143, 9.333, 12.952], [0.234, 7.134, 17.165], [0.452, 8.146, 12.45], [0.406, 4.794, 15.869], [3.324, 10.138, 14.843], [3.298, 5.531, 13.582], [9.671, 2.557, 14.607], [0.403, 8.043, 14.272], [5.33, 5.07, 14.829], [2.129, 1.789, 14.345], [2.412, 6.648, 15.654]]}, "notes_on_the_results": {"known_limit": "Where our DFT code holds a lanthanide's 4f shell in the core, it uses pslibrary's PAW files with an added f projector. That projector was set by agreement with VASP, so a repeat in VASP isn't wholly independent. "}, "run_times": ["melt and quench of 2 cells with the learned potential PET-MAD, 64 runs (165 atoms): 2,134 to 5,197 s each on 4 vCPUs (AMD EPYC, Intel Xeon).", "r²SCAN relaxation in our DFT code, 128 runs (165 atoms): 143 to 984 s each on 16 vCPUs (AMD EPYC, Intel Xeon).", "HSE06 single point in our DFT code, 4 runs (165 atoms): 661 to 1,002 s each on 16 vCPUs (AMD EPYC, Intel Xeon)."]}